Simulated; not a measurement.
{"material": "amorphous SiO₂/largely crystalline HfO₂ with an oxide layer of 50% Ca and 50% Pr", "family": "dipole layers between amorphous silica and largely crystalline hafnia", "design": {"dopant": "Pr", "codopant": "Ca", "share": 50}, "added_cations_1e14_per_cm2": {"Ca": 3.63, "Pr": 3.63}, "method": "Learned potentials made this structure. NEP89 quenched the two films, and PET-MAD relaxed them, and then, with every mass set to 25 u, melted the middle of the stack at 5000 K, held it at 3200 K for 4.5 ps, cooled it to 1400 K in 9 ps and then to 100 K, and relaxed it. r²SCAN in our DFT code at 500 eV (PAW, Γ point, dipole correction) then relaxed it for up to 12 steps, towards 0.12 eV/Å. Atoms tagged 0 stayed where the potentials put them, and those tagged 2 moved as one body. The undoped stacks' and crystalline oxides' values were calculated beforehand in our DFT code, with the same PAW files. A threshold shift is the vacuum step of a blank, which is the same stack with a layer of HfO₂, less this stack's. The learned potential is poor for open 4f shells, so it melted La in place of Pr, and only the DFT relaxation tells the two apart. There Pr is trivalent, with its 4f electrons held in the core, so their levels are left out of the gap.", "check_against_measurements": "This method missed its check: for six elements, differences between mean shifts were 0.32 V off, where 0.25 was allowed and predicting no change gives 0.44. That supports a large change's direction, and not its size. The other quantities are unchecked. No measured shift was compared for Ca. No measured shift was compared for Pr.", "limits": "There is no silicon channel, gate metal or fixed charge, and the layer was put at the interface by hand. The potentials have no explicit long-range electrostatics. PET-MAD's energies favour large dipoles more than r²SCAN's do, so it probably exaggerates differences between layers. The slab's free faces can set its gap. The melt's height is fixed by an assumed volume for each oxide, which the added thickness mostly repeats.", "note": "This is one small glass. Its step scatters from glass to glass by 0.6 to 1.2 V, depending on the layer, so only the mean of many is a prediction. A state's shares are as our DFT code divides it among the atoms, and another division would give other shares.", "caution": "Some of these results are doubtful; see the notes after them.", "zero_of_the_shifts": "The blank only adds HfO₂ to HfO₂, which should shift nothing, yet its vacuum step lies 0.26 ± 0.05 V from that of the stack with no layer, for an unknown cause. So the zero of these shifts is unsure by about that much, and those from the blank were mostly more negative than the measured ones.", "threshold_shift_of_all_cells_V": {"mean": -0.807, "standard_error": 0.086, "cells": 125, "mean_from_the_stack_with_no_layer": -0.549}, "r2SCAN": {"vacuum_step_hafnia_less_silica_eV": 0.247, "slab_gap_eV": 3.783, "highest_filled_state_shares": {"O": 0.93, "Si": 0.0, "Hf": 0.04, "Ca": 0.03, "Pr": 0.0}, "lowest_empty_state_shares": {"O": 0.67, "Si": 0.23, "Hf": 0.05, "Ca": 0.02, "Pr": 0.03}, "threshold_shift_V": -1.636, "largest_force_left_eV_per_angstrom": 0.084, "dopants": {"Ca": {"effective_coordination_number": 4.84, "oxygen_bond_angstrom": 2.334, "share_of_its_oxygens_on_Si": 0.25, "share_of_its_oxygens_on_Hf": 0.75}, "Pr": {"effective_coordination_number": 5.4, "oxygen_bond_angstrom": 2.419, "share_of_its_oxygens_on_Si": 0.72, "share_of_its_oxygens_on_Hf": 0.56}}, "Si_O_Si_bridges": 39, "oxygens_on_one_Si": 17, "O_O_bonds": 0}, "structure_from_the_learned_potentials": {"cell_angstrom": [10.5, 10.5, 29.0], "elements": "O O O Si O O Si Si O O O O O O Si O O Si Si O O O Si O O Si Si Si Si O O O Si Si O O O O O O O O O Si O Si O O O O O O Si Si Si O Si O Si O Si O O Si O Si Si O O O O O O O Hf O O O Hf O O O Hf O O O O Hf Hf Hf O Hf Hf Hf O Hf Hf O Hf O Hf Hf O O O Hf Hf O O O O O Hf O O O Hf O O O Hf Hf O Hf O Hf Hf O O O O O O O O O Hf O O O O O O O O Ca O O O Pr O Ca Pr O O O O Pr Ca O Ca Pr", "tags": "001010111011001110000110000011110101011110001100110011000111111100001100212122211211121222112121112111212212211112122212222121111112221122221212111111111111111111", "positions_angstrom": [[1.993, 1.491, 8.846], [4.124, 2.274, 7.449], [6.544, 7.949, 15.987], [9.264, 4.665, 5.925], [8.644, 8.825, 10.154], [5.684, 2.677, 5.418], [4.618, 10.104, 9.546], [5.947, 6.589, 12.43], [8.162, 0.84, 10.25], [8.797, 4.752, 7.48], [6.584, 7.2, 9.27], [1.308, 5.676, 9.393], [2.145, 7.383, 7.909], [10.11, 0.345, 8.602], [5.705, 5.834, 9.53], [10.432, 9.495, 12.215], [3.122, 3.687, 9.75], [0.971, 0.713, 7.839], [4.201, 2.12, 5.844], [4.209, 0.537, 5.481], [8.827, 8.846, 5.935], [4.223, 2.994, 12.296], [8.697, 10.356, 9.168], [0.707, 1.694, 6.556], [6.186, 9.282, 5.914], [2.077, 8.446, 6.677], [9.853, 7.606, 6.244], [4.667, 9.713, 6.302], [3.139, 0.729, 13.724], [6.979, 7.777, 11.856], [9.842, 6.88, 12.093], [6.498, 4.683, 8.762], [0.854, 7.152, 8.874], [10.292, 6.402, 13.7], [7.365, 2.613, 7.549], [5.655, 5.652, 11.14], [4.688, 10.034, 7.891], [3.514, 9.205, 10.264], [1.091, 4.89, 16.587], [0.634, 8.095, 10.169], [4.471, 0.512, 12.684], [10.065, 7.369, 7.871], [2.804, 2.816, 5.27], [7.881, 3.848, 8.466], [4.606, 1.172, 10.12], [8.124, 2.236, 11.099], [1.689, 9.894, 7.281], [1.978, 3.761, 7.547], [1.35, 6.881, 13.842], [4.151, 5.946, 9.071], [3.549, 8.567, 6.001], [7.71, 10.076, 7.938], [4.972, 1.753, 11.615], [2.858, 5.316, 9.873], [2.926, 2.761, 8.416], [8.186, 3.61, 5.252], [1.425, 3.113, 6.162], [6.099, 9.616, 10.116], [9.966, 8.303, 11.324], [9.245, 2.299, 12.184], [6.984, 8.326, 10.345], [10.346, 4.767, 13.986], [6.568, 2.173, 11.694], [0.913, 5.704, 17.99], [9.304, 6.249, 5.508], [7.235, 2.443, 5.926], [7.643, 9.903, 6.327], [7.726, 0.898, 5.636], [8.394, 3.375, 9.912], [2.813, 5.796, 11.409], [0.268, 4.088, 5.592], [0.856, 7.983, 5.693], [8.385, 4.881, 23.696], [7.449, 4.879, 19.209], [1.841, 3.128, 23.32], [6.71, 5.64, 13.476], [8.382, 1.382, 23.691], [0.369, 10.129, 21.934], [9.756, 8.378, 22.221], [3.926, 8.488, 19.95], [6.526, 10.325, 17.578], [0.367, 3.13, 21.932], [0.246, 1.108, 18.095], [1.788, 1.622, 19.452], [9.706, 4.854, 20.229], [3.092, 10.136, 21.736], [9.196, 0.086, 17.449], [1.841, 10.129, 23.322], [1.842, 6.628, 23.315], [7.092, 6.629, 23.323], [6.332, 2.28, 16.478], [2.978, 3.233, 19.623], [4.507, 8.381, 22.218], [2.906, 10.335, 19.638], [3.136, 8.381, 23.688], [5.598, 8.463, 17.653], [8.603, 6.591, 19.576], [4.57, 6.669, 18.029], [7.088, 3.128, 23.32], [9.228, 2.136, 15.263], [8.609, 3.244, 19.593], [9.849, 3.885, 15.935], [0.692, 1.38, 23.748], [4.115, 3.079, 18.003], [3.136, 4.878, 23.686], [9.755, 1.379, 22.22], [7.334, 6.277, 15.281], [5.944, 8.383, 23.748], [5.617, 3.128, 21.93], [7.456, 10.483, 14.579], [4.286, 1.391, 20.07], [9.914, 6.225, 18.077], [2.702, 10.243, 16.384], [3.094, 6.631, 21.732], [1.907, 1.616, 13.212], [5.62, 6.631, 21.934], [4.503, 1.378, 22.22], [0.694, 4.882, 23.746], [3.961, 8.602, 16.13], [8.343, 10.129, 21.737], [7.09, 10.129, 23.32], [9.753, 4.88, 22.221], [8.386, 8.379, 23.694], [5.456, 1.522, 18.182], [0.694, 8.376, 23.746], [3.261, 6.59, 19.519], [7.849, 0.907, 16.176], [4.044, 10.467, 17.934], [5.485, 5.316, 15.813], [2.592, 9.73, 14.101], [6.978, 2.057, 19.243], [8.342, 6.629, 21.738], [0.37, 6.628, 21.926], [5.943, 4.879, 23.745], [9.622, 1.399, 19.998], [1.589, 9.859, 18.19], [4.506, 4.879, 22.216], [5.941, 1.378, 23.746], [3.088, 3.125, 21.733], [3.134, 1.381, 23.696], [4.257, 4.888, 20.082], [8.339, 3.133, 21.736], [9.539, 8.29, 20.152], [5.622, 10.13, 21.927], [8.152, 4.756, 16.199], [5.721, 4.736, 18.019], [3.874, 1.096, 15.16], [9.807, 2.99, 17.842], [1.766, 4.874, 19.19], [2.611, 8.172, 12.15], [4.744, 7.434, 13.122], [5.548, 9.379, 14.372], [3.213, 6.319, 15.764], [1.25, 1.124, 16.337], [1.982, 6.951, 17.939], [7.069, 7.831, 18.852], [9.112, 6.992, 14.618], [5.288, 3.406, 14.566], [10.107, 0.83, 13.546], [3.258, 4.393, 14.487], [8.18, 9.983, 19.455], [1.984, 3.946, 12.772]]}, "structure_after_r2SCAN": {"cell_angstrom": [10.5, 10.5, 29.0], "elements": "O O O Si O O Si Si O O O O O O Si O O Si Si O O O Si O O Si Si Si Si O O O Si Si O O O O O O O O O Si O Si O O O O O O Si Si Si O Si O Si O Si O O Si O Si Si O O O O O O O Hf O O O Hf O O O Hf O O O O Hf Hf Hf O Hf Hf Hf O Hf Hf O Hf O Hf Hf O O O Hf Hf O O O O O Hf O O O Hf O O O Hf Hf O Hf O Hf Hf O O O O O O O O O Hf O O O O O O O O Ca O O O Pr O Ca Pr O O O O Pr Ca O Ca Pr", "tags": "001010111011001110000110000011110101011110001100110011000111111100001100212122211211121222112121112111212212211112122212222121111112221122221212111111111111111111", "positions_angstrom": [[1.993, 1.491, 8.846], [4.124, 2.274, 7.449], [6.781, 8.135, 15.827], [9.264, 4.665, 5.925], [8.668, 8.873, 10.128], [5.684, 2.677, 5.418], [4.663, 10.187, 9.524], [5.967, 6.654, 12.393], [8.187, 0.884, 10.236], [8.797, 4.752, 7.48], [6.617, 7.243, 9.237], [1.298, 5.666, 9.352], [2.145, 7.383, 7.909], [10.11, 0.345, 8.602], [5.722, 5.88, 9.489], [10.541, 9.588, 12.124], [3.128, 3.728, 9.723], [0.971, 0.713, 7.839], [4.201, 2.12, 5.844], [4.209, 0.537, 5.481], [8.827, 8.846, 5.935], [4.347, 3.095, 12.174], [8.694, 10.385, 9.163], [0.707, 1.694, 6.556], [6.186, 9.282, 5.914], [2.077, 8.446, 6.677], [9.853, 7.606, 6.244], [4.667, 9.713, 6.302], [3.278, 0.892, 13.533], [6.969, 7.87, 11.834], [9.879, 6.967, 11.984], [6.517, 4.7, 8.767], [0.854, 7.152, 8.874], [10.426, 6.538, 13.56], [7.365, 2.613, 7.549], [5.643, 5.74, 11.097], [4.688, 10.034, 7.891], [3.536, 9.332, 10.227], [1.373, 5.18, 16.32], [0.69, 8.162, 10.109], [4.597, 0.581, 12.506], [10.065, 7.369, 7.871], [2.804, 2.816, 5.27], [7.881, 3.848, 8.466], [4.723, 1.284, 10.004], [8.226, 2.285, 11.076], [1.689, 9.894, 7.281], [1.978, 3.761, 7.547], [1.451, 7.072, 13.702], [4.183, 5.959, 8.972], [3.549, 8.567, 6.001], [7.71, 10.076, 7.938], [5.093, 1.854, 11.507], [2.88, 5.367, 9.795], [2.926, 2.761, 8.416], [8.186, 3.61, 5.252], [1.425, 3.113, 6.162], [6.136, 9.67, 10.084], [10.033, 8.399, 11.26], [9.378, 2.362, 12.116], [7.007, 8.373, 10.313], [10.52, 4.906, 13.789], [6.678, 2.269, 11.665], [1.215, 5.996, 17.721], [9.304, 6.249, 5.508], [7.235, 2.443, 5.926], [7.643, 9.903, 6.327], [7.726, 0.898, 5.636], [8.473, 3.406, 9.875], [2.855, 5.921, 11.298], [0.268, 4.088, 5.592], [0.856, 7.983, 5.693], [8.77, 5.202, 23.442], [7.775, 5.227, 19.111], [2.226, 3.45, 23.066], [6.828, 5.721, 13.37], [8.768, 1.703, 23.437], [0.755, 10.451, 21.68], [10.141, 8.7, 21.967], [4.312, 8.799, 19.633], [6.823, 10.579, 17.432], [0.753, 3.452, 21.678], [0.549, 1.387, 17.896], [2.126, 1.923, 19.225], [10.098, 5.179, 19.966], [3.478, 10.457, 21.482], [9.503, 0.356, 17.252], [2.227, 10.45, 23.068], [2.227, 6.949, 23.061], [7.478, 6.95, 23.069], [6.538, 2.404, 16.122], [3.298, 3.543, 19.379], [4.893, 8.702, 21.964], [3.242, 10.656, 19.406], [3.521, 8.702, 23.434], [5.866, 8.727, 17.503], [8.955, 6.912, 19.338], [4.868, 6.912, 17.791], [7.474, 3.45, 23.066], [9.475, 2.38, 15.131], [8.962, 3.584, 19.373], [10.08, 4.14, 15.788], [1.078, 1.701, 23.494], [4.412, 3.374, 17.747], [3.521, 5.2, 23.432], [10.141, 1.7, 21.966], [7.497, 6.422, 15.169], [6.33, 8.704, 23.494], [6.003, 3.449, 21.676], [7.78, 10.632, 14.389], [4.648, 1.695, 19.815], [10.214, 6.522, 17.799], [2.926, 10.462, 16.199], [3.479, 6.952, 21.478], [2.046, 1.753, 12.981], [6.005, 6.952, 21.679], [4.888, 1.7, 21.966], [1.08, 5.203, 23.492], [4.262, 8.882, 15.919], [8.729, 10.451, 21.483], [7.476, 10.451, 23.066], [10.139, 5.201, 21.967], [8.771, 8.7, 23.44], [5.743, 1.813, 17.918], [1.08, 8.698, 23.492], [3.569, 6.889, 19.272], [8.118, 1.101, 15.973], [4.303, 10.799, 17.666], [5.689, 5.494, 15.69], [2.694, 9.919, 13.962], [7.297, 2.522, 18.835], [8.727, 6.951, 21.484], [0.755, 6.95, 21.672], [6.329, 5.2, 23.491], [9.936, 1.704, 19.763], [1.875, 10.137, 18.015], [4.892, 5.2, 21.962], [6.327, 1.7, 23.492], [3.474, 3.446, 21.479], [3.52, 1.702, 23.442], [4.576, 5.193, 19.834], [8.725, 3.454, 21.482], [9.906, 8.608, 19.896], [6.007, 10.452, 21.673], [8.352, 4.942, 16.124], [6.07, 4.981, 17.902], [4.063, 1.325, 14.909], [10.192, 3.301, 17.661], [2.099, 5.167, 18.906], [2.675, 8.309, 12.114], [4.766, 7.477, 13.114], [5.824, 9.559, 14.202], [3.533, 6.551, 15.594], [1.52, 1.394, 16.118], [2.278, 7.253, 17.682], [7.38, 8.105, 18.636], [9.269, 7.117, 14.5], [5.438, 3.577, 14.386], [10.315, 0.938, 13.468], [3.444, 4.607, 14.327], [8.502, 10.26, 19.24], [2.125, 4.086, 12.689]]}, "notes_on_the_results": {"known_limit": "Where our DFT code holds a lanthanide's 4f shell in the core, it uses pslibrary's PAW files with an added f projector. That projector was set by agreement with VASP, so a repeat in VASP isn't wholly independent. "}, "run_times": ["melt and quench of 2 cells with the learned potential PET-MAD, 64 runs (162 atoms): 2,072 to 5,404 s each on 4 vCPUs (AMD EPYC, Intel Xeon).", "r²SCAN relaxation in our DFT code, 126 runs (162 atoms): 146 to 1,388 s each on 16 vCPUs (AMD EPYC, Intel Xeon).", "HSE06 single point in our DFT code, 4 runs (162 atoms): 453 to 1,267 s each on 16 vCPUs (AMD EPYC, Intel Xeon)."]}